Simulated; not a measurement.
{"formula": "BaNd2CoO5", "space_group": "Immm", "property": "dielectric response", "method": {"name": "r²SCAN+U (U = 2.3 eV on Co) finite displacements for the vibrations and the Born charges, by forces and Berry phases, and HSE06 perturbation theory for the electronic permittivity, at 0 K, in its magnetic order and averaged over that order's domains", "program": "our DFT code", "known_error": "In our tests of this method on magnetic insulators in which HSE06 gave a value, most of them with a U, the electronic permittivity was typically 5% from the measured one (12 crystals, whose mean errors reached 10%), and the static one typically 7% (15, many measured at room temperature, whose mean errors reached 21%), but no tested crystal had 4f in the core."}, "notes": ["Perturbation theory here doesn't take r²SCAN with spin, so the electronic permittivity is HSE06's, on the same structure.", "The indices and the reflectance, at normal incidence, hold well below the gap and above the vibrations, and the polarisability is by Clausius and Mossotti's relation. A single permittivity is a mean over directions, and the single index and the reflectance follow from the mean electronic permittivity. The principal indices are listed lowest first, and the birefringence is their spread.", "Tensors have x along a and y in the plane of a and b, and a Born tensor is that of the atom at its site's listed position, with a row for each direction of the field. An element's sites are numbered in the structure's order.", "The listed frequencies are harmonic, at Γ and transverse, with each degenerate set given once, and a negative one is imaginary. Stability away from Γ wasn't calculated.", "The remaining notes are on the crystal's structure and ground state.", "Nd is calculated as trivalent, with its 4f electrons held in the core, so their moment and levels are left out. Its PAW file is pslibrary's, regenerated with an added f projector that was set by agreement with VASP.", "In our tests on oxides, the gap in r²SCAN with a U missed measured ones by 0.5 eV on average, and was about as often too wide as too narrow.", "r²SCAN+U can choose the wrong magnetic order, or give one to a crystal that really has none."], "values": {"static_permittivity": null, "electronic_permittivity": 4.22, "ionic_permittivity": null, "refractive_index": 2.05, "principal_refractive_indices": [2.034, 2.062, 2.063], "birefringence": 0.029, "reflectance_below_the_gap": 0.119, "electronic_polarisability_Å3_per_formula_unit": 16.7, "static_permittivity_tensor": null, "electronic_permittivity_tensor": [[4.25, 0, 0], [0, 4.14, 0], [0, 0, 4.26]], "born_charges_e": [{"site": "Ba", "mean": 2.86, "tensor": [[2.74, 0, 0], [0, 3.19, 0], [0, 0, 2.65]]}, {"site": "Nd", "mean": 3.82, "tensor": [[3.78, 0, 0], [0, 3.71, 0], [0, 0, 3.96]]}, {"site": "Co", "mean": 2.02, "tensor": [[2.34, 0, 0], [0, 1.68, 0], [0, 0, 2.05]]}, {"site": "O1", "mean": -2.42, "tensor": [[-2.87, 0, 0], [0, -1.67, 0], [0, 0, -2.74]]}, {"site": "O2", "mean": -2.52, "tensor": [[-2.44, 0, 0], [0, -2.65, 0.42], [0, 0.44, -2.47]]}], "infrared_active_frequencies_cm-1": [-54, 14, 97, 102, 140, 176, 196, 254, 293, 307, 361, 406, 544, 711], "permittivity_that_each_adds": null, "other_optical_frequencies_cm-1": [126, 173, 177, 209, 248, 287, 319, 370, 411, 486], "highest_polar_longitudinal_frequency_cm-1": 752}, "structure": {"cell": {"a": 3.818, "b": 5.963, "c": 11.87}, "sites": [["Ba", "2a", 0, 0, 0], ["Nd", "4j", 0.5, 0, 0.2971], ["Co", "2c", 0.5, 0.5, 0], ["O", "2d", 0.5, 0, 0.5], ["O", "8l", 0, 0.2428, 0.3543]], "relaxed_in": "r²SCAN+U (U = 2.3 eV on Co)", "starting_structure": "a measured one from the Crystallography Open Database"}, "ground_state": {"method": "r²SCAN+U", "program": "our DFT code", "energy_above_hull_meV_per_atom": 0, "magnetic_order_without_4f_moments": "antiferromagnetic"}, "notes_on_the_results": {"notes": ["The static permittivity is too unsure to count as a result. A vibration at Γ is imaginary, at 54i cm⁻¹, so in r²SCAN+U the crystal would distort, unless zero-point motion or heat holds it. The ions' response holds only at a minimum. Moving the atoms along the vibration at 54i cm⁻¹ would lower the space group to Imm2. From the electrons and the real vibrations alone, the static permittivity would be 172 along a, 20.9 along b and 17.6 along c, with a mean of 70.1. That leaves out a polar vibration that came out imaginary or at zero, so a real crystal's value may be far higher for a field along that vibration's dipole.", "The lowest optical vibration's kinetic energy is 38% O, 26% Co, 19% Ba and 17% Nd, and the highest one's 83% O and 17% Co.", "By site, the lowest vibration's kinetic energy is 26% O1, 26% Co, 19% Ba, 17% Nd and 12% O2.", "The structure's symmetry forbids piezoelectricity.", "For comparison, the crystal was relaxed again and calculated wholly in PBEsol, with a U of 3.32 eV on Co. Its volume there is 2.4% smaller. Its gap on the k-mesh is then 1.87 eV. That gives a mean electronic permittivity of 5.06 and no firm static one, with the lowest vibration at 70i cm⁻¹. That relaxation, and any run in PBEsol with phonons or Berry phases, count in this record's times, but not in its values."]}, "run_times": {"this_property": ["Our DFT code, r²SCAN+U finite-difference Γ-point phonons with their ground state (18 atoms, 60 k-points, spin-polarised): 40 min on 16 vCPUs (Intel Xeon).", "Our DFT code, r²SCAN+U single point with Berry-phase polarisation, 17 runs (18 atoms, 100 k-points, spin-polarised): 15 to 68 s each on 16 vCPUs, summing to 12 min.", "Our DFT code, HSE06 single point (18 atoms, 18 k-points, spin-polarised): 2.0 min on 16 vCPUs (Intel Xeon).", "Our DFT code, HSE06 DFPT permittivity and Born charges with their ground state (18 atoms, 18 k-points, spin-polarised): 6.2 min on 32 vCPUs (Intel Xeon).", "Our DFT code, PBEsol+U single point, 4 runs (18 atoms, spin-polarised): from 12 s (30 k-points, light settings) to 18 s (36 k-points) on 4 vCPUs (AMD EPYC), summing to 58 s.", "Our DFT code, PBEsol+U single point (18 atoms, 162 k-points, spin-polarised): 30 s on 16 vCPUs (AMD EPYC).", "Our DFT code, PBEsol+U search for the lowest filling of the orbitals, 2 runs (18 atoms, 12 k-points, spin-polarised, light settings): 7 to 27 s each on 4 vCPUs (AMD EPYC).", "Our DFT code, PBEsol+U relaxation (18 atoms, 36 k-points, spin-polarised, 7 steps): 41 s on 16 vCPUs (AMD EPYC).", "Our DFT code, PBEsol+U single point with band energies, 3 runs (18 atoms, 162 k-points, spin-polarised): from 18 s (bands at 33 k-points) to 29 s (bands at 107 k-points) on 16 vCPUs (AMD EPYC), summing to 65 s.", "Our DFT code, PBEsol+U DFPT Γ-point phonons, permittivity and Born charges with their ground state (18 atoms, 60 k-points, 96-point k-mesh for the field's response in a reduced basis, spin-polarised): 35 min on 16 vCPUs (Intel Xeon).", "Together these used 28 vCPU-hours."]}}